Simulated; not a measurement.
{"formula": "La2PtO4", "space_group": "I4/mmm", "property": "optical response and colour of a metal", "method": {"name": "r²SCAN", "program": "dft", "known_error": "In our tests on 21 metals, its reflectance near 633 nm missed the measured one by 4 percentage points in the median, but by 19 to 28 in copper, TiN and AuAl₂, and in an earlier test by 38 in VN."}, "notes": ["The spectrum is that of independent particles, without local fields or spin–orbit coupling. The free electrons' damping isn't calculated, but taken as 0.1 eV. The transitions between bands are smeared by 0.1 eV, and their lifetimes, which would smooth peaks and dips, are left out.", "A reflectance is a flat surface's at normal incidence, and the colour is that of its mirror reflection in daylight. They and ε are means over polarisations. The film is free-standing and has that mean ε, and the sunlight is AM1.5G. The sphere is far smaller than the wavelength, and a value for a range is a mean over photon energy.", "r²SCAN misplaces the f levels of La, so the transitions from or to them are unreliable.", "The lowest plasmon is taken as the first energy at which ε₁ rises through zero with an ε₂ under 2, or under 5 if that zero is sharp. The strongest peak of energy loss can lie far higher."], "caution": "The crystal's structure or ground state is in some doubt; see the notes after the results.", "values": {"unscreened_plasma_energy_of_free_electrons_eV": 1.8, "least_unscreened_plasma_energy_over_polarisations_eV": 0.02, "polarisation_of_plasmon_and_onset": "across c", "lowest_plasmon_eV": 0.87, "interband_onset_eV": 1.83, "width_of_clear_window_above_plasmon_eV": 0.96, "reflectance_percent": {"450 nm": 18, "550 nm": 17, "633 nm": 17, "650 nm": 17}, "permittivity_at_633_nm": {"ε1": 5.6, "ε2": 1.2}, "interband_ε2": {"0.5 eV": 0.01, "0.75 eV": 0.0, "1 eV": 0.0, "1.25 eV": 0.01, "1.5 eV": 0.18, "2 eV": 1.1, "3 eV": 1.4, "5 eV": 4.2}, "colour_CIELAB": {"L*": 49, "a*": -1, "b*": -2, "C*": 3}, "sunlight_absorbed_by_an_opaque_piece_percent": 81, "daylight_through_a_10_nm_film_percent": 85, "width_of_hyperbolic_range_eV": 0.52, "absorption_of_a_small_sphere_in_water_um2_per_um3": {"400 to 700 nm": 3.6, "700 to 1350 nm": 0.85}, "mean_interband_ε2_from_800_to_2500_nm": 0.03}, "structure": {"cell": {"a": 4.062, "c": 12.706}, "sites": [["La", "4e", 0, 0, 0.348], ["Pt", "2a", 0, 0, 0], ["O", "4c", 0, 0.5, 0], ["O", "4d", 0, 0.5, 0.25]], "relaxed_in": "r²SCAN", "starting_structure": "a calculated one from the Open Quantum Materials Database"}, "ground_state": {"method": "r²SCAN", "program": "dft", "energy_above_hull_meV_per_atom": 78, "magnetic_order": "none"}, "notes_on_the_results": {"notes": ["The free electrons' plasma energy is 1.80 eV (2.2 across c and 0.0 along c). The plasmon is given for light polarised across c, where the crystal conducts best. With the transitions between bands, the lowest plasmon lies at 0.87 eV, where that polarisation's ε₁ rises through zero and ε₂, with the free electrons' part, is 0.72. By axis, the lowest plasmons are: 0.87 eV across c and none under 8 eV along c.", "Up to 8 eV, the mean ε₂ of the transitions between bands has local peaks of 1.7 at 2.7 eV, 7.7 at 5.3 eV and 6.2 at 6.1 eV. For light polarised across c, the ε₂ of the transitions between bands first reaches 1 at 1.83 eV. It stays under 1 from the plasmon up to 1.83 eV, which is a clear window of 0.96 eV.", "At 633 nm, depending on the polarisation, it reflects 18% across c and 15% along c, a contrast of 3 points.", "Between 0.5 and 5 eV, a small sphere of it in water absorbs with its most prominent peak at 0.71 eV, where its cross-section for each volume is 37 μm² per μm³ and ε is −3.3 + 1.3i for the polarisation that absorbs most. The sphere's plasmon needs ε₁ near −3.5 and a small ε₂.", "From 0.3 eV, the lowest energy that is looked at, to 0.82 eV the crystal is hyperbolic: ε₁ is negative for one polarisation and positive for another, and in both larger in size than ε₂. The loss matters least at 0.51 eV, where ε is −12 + 3.5i across c and 5.0 + 0.00i along c. Its upper end is set by the negative ε₁, and just beyond it ε is −0.70 + 0.84i across c.", "The remaining notes are on the crystal's structure and ground state.", "Another structure of this formula, one from Alexandria in space group Cmce, lies 43 meV per atom below the crystal.", "Spin–orbit coupling takes the ground state's density of states at the Fermi level from 0.21 to 0.09 per eV per atom."]}, "run_times": {"this_property": ["r²SCAN single point with independent-particle optics (7 atoms, 576 k-points, 95 bands, k·p interpolation between the k-points): 94 s on 4 vCPUs (Intel Xeon)."]}}